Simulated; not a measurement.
{"formula": "C16H12N2O2", "space_group": "P2_1/c", "property": "refractive index and optical absorption", "method": {"name": "r²SCAN+rVV10 by independent particles, moved to HSE06's gap, without excitons, local fields, phonons or spin–orbit coupling", "program": "dft", "known_error": "In our tests on three crystals of molecules or rare-gas atoms the refractive index was 6 to 9% too high, partly because their relaxed cells are denser than the measured ones."}, "notes": ["Local fields, which are strong in a molecule or a molecular ion, would lower the index most along its bonds, and can halve the birefringence, though they hardly changed a carbonate's.", "The onsets rest on HSE06's gap, which is too narrow in such crystals, and leave out excitons, which lower a real edge and so take back much of that error, or reverse it. In our two tests, that gap lay 0.3 and 0.4 eV above the measured edge of absorption.", "Coordinates of k are in the reciprocal axes of the conventional cell.", "The remaining notes are on the crystal's structure and ground state.", "In a crystal of molecules, the gap in r²SCAN+rVV10 was typically 35 to 45% narrower than by G₀W₀ in our tests."], "values": {"refractive_index_at_long_wavelengths": 2.01, "electronic_permittivity": 4.04, "refractive_index_at_589_nm": 2.2, "refractive_index_at_589_nm_by_polarisation": {"along b": 1.81, "at 7° from a": 2.02, "nearly perpendicular to the ab plane": 2.68}, "birefringence_at_long_wavelengths": 0.65, "birefringence_at_589_nm": 0.876, "abbe_number": 4.6, "onset_of_direct_absorption_at_1_per_μm_eV": 2.81, "onset_above_band_gap_eV": 0.12, "onset_of_direct_absorption_at_10_per_μm_eV": 2.83, "direct_absorption_at_589_nm_per_μm": 0, "efficiency_of_an_ideal_solar_cell_0.5_μm_thick_by_direct_absorption_percent": 6.6}, "structure": {"cell": {"a": 5.859, "b": 3.71, "c": 26.453, "beta": 98.76}, "sites": [["C", "4e", 0.0044, 0.1406, 0.1411], ["C", "4e", 0.0669, 0.0978, 0.0501], ["C", "4e", 0.0769, 0.2659, 0.6915], ["C", "4e", 0.1423, 0.0796, 0.9665], ["C", "4e", 0.143, 0.2033, 0.1031], ["C", "4e", 0.2934, 0.1083, 0.7055], ["C", "4e", 0.3608, 0.1301, 0.618], ["C", "4e", 0.4345, 0.0423, 0.6692], ["H", "4e", 0.034, 0.6842, 0.28], ["H", "4e", 0.1635, 0.5167, 0.3692], ["H", "4e", 0.2603, 0.1512, 0.9405], ["H", "4e", 0.3525, 0.0335, 0.745], ["H", "4e", 0.421, 0.1357, 0.5497], ["H", "4e", 0.3974, 0.0829, 0.3209], ["O", "4e", 0.502, 0.0493, 0.584], ["N", "4e", 0.2056, 0.1728, 0.015]], "relaxed_in": "r²SCAN+rVV10", "starting_structure": "a measured one from the Crystallography Open Database"}, "ground_state": {"method": "r²SCAN+rVV10", "program": "dft", "energy_above_hull_meV_per_atom": 205, "magnetic_order": "none"}, "notes_on_the_results": {"notes": ["Every transition is moved up by 0.65 eV, which makes the least direct gap 2.81 eV, as in HSE06. The band gap in HSE06 is 2.69 eV, and without phonons nothing is absorbed between the two.", "The transition across r²SCAN+rVV10's least direct gap, at the zone-boundary point k = (0.5, 0, 0), is weak: its Kane energy 2|p|²/m is 0.89 eV, as a mean over polarisations. That is summed over the 2 transitions within about 0.03 eV of the lowest. The first transition at that point whose mean Kane energy is 1 eV or more lies 0.58 eV higher. But absorption is strong just above that gap, so the transition across the least direct gap doesn't describe the edge.", "Some polarisation reaches 1 per μm at 2.81 eV, and at 3.18 eV all of them do, a spread of 0.37 eV. The first polarisation lies at 27° from c and the last at 16° from a, 88° apart.", "Up to 10 eV, the mean ε₂, smoothed by 0.1 eV, has 5 peaks, of which the lowest in energy and the most prominent are 7.1 at 3.4 eV, 4.5 at 3.9 eV, 4.5 at 6.0 eV and 3.5 at 6.8 eV.", "Sunlight (AM1.5G) offers 4.1 mA/cm² above the band gap of 2.69 eV, of which a film 500 nm thick on a mirror, with no reflection at its front, absorbs 3.0 by direct transitions. With only the radiative loss of a perfect absorber with that gap, a film's efficiency would be 6.6%.", "The remaining notes are on the crystal's structure and ground state.", "Its volume ends 7% smaller than in the measured structure from which it began. The calculation leaves out thermal and zero-point expansion."]}, "run_times": {"this_property": ["HSE06 single point with band energies (64 atoms, 24 k-points, bands at 4 k-points): 49 s on 32 vCPUs (Intel Xeon).", "r²SCAN+rVV10 single point with independent-particle optics (64 atoms, 32 k-points, 16-point k-mesh for the optics, 243 bands, k·p interpolation between the k-points): 79 s on 16 vCPUs (Intel Xeon).", "r²SCAN+rVV10 single point with independent-particle optics (64 atoms, 32 k-points, 1 k-point for the optics, 81 empty bands): 23 s on 16 vCPUs (Intel Xeon).", "Together these used 53 vCPU-minutes."]}}